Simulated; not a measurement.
{"fragment": "(CH3)2NNH2", "formula": "C2H8N2", "covered_by": "cymene*, 1 in the cell, or 0.6 a nm²", "abbreviations": {"cymene": "p-cymene, C10H14"}, "face": "Ru(0001)", "about": "Part of a network of reactions for the thermal atomic layer deposition of Ru on itself. The slab was cut from the crystal at rev-vdW-DF2's lattice (a = 2.711, c = 4.276 Å), and is 6.4 Å thick, with its lowest 50% of atoms held. In rev-vdW-DF2's tests of this slab with Cl, CO and an adatom, a finer k-mesh than the energies' moved an energy of adsorption by up to 0.01 eV (0.5%), a wider cell (where the site was the same) by 0.01 eV (0.6%), and more held layers by 0.07 eV (3.3%), where the percentages are of those energies' mean size.", "method": "Plane-wave PAW DFT in our DFT code. rev-vdW-DF2 made the structures and vibrations, from starts that learned potentials proposed, and r²SCAN+rVV10, optB88-vdW and RPBE are single points on those structures. optB88-vdW is close kin to rev-vdW-DF2, so their agreement shows little. RPBE has no dispersion, so it binds large fragments too weakly, to the slab and to each other. A star marks what is adsorbed. Energies are electronic, with no zero-point energy unless they say so. PET-MAD ran with D3 dispersion. The slab is Ru100, with its lowest 50 atoms held, in a cell of 1.59 nm² by 25 Å, with a dipole correction. Its k-mesh is 2×2 shifted for structures and 3×3 shifted for energies, which are extrapolated from a Gaussian smearing of 0.2 eV. Each energy had a search for lower electronic states. rev-vdW-DF2's also tested for a magnet, and the other methods have spin only where it found one. In a bond or a structure the slab's atoms are marked (s) and the layer's (l), and z is from the slab's highest atom under the layer alone. Atoms count as bonded within 1.22 times the sum of their covalent radii plus 0.1 Å, and hollows of different stacking aren't told apart. Wavenumbers are with the slab held still, so by the reduced mass the stretch of a bond to one of its atoms is too low, by up to about half where that atom is much the lighter. The layer is held still too, so the stretch of a heavy atom's bond to one of its light atoms can be several times too low. The layer's copies are spectators, and whatever the equation names is added to them. Every structure has that same count, which stay whole on the slab but are arranged anew, and its energy is taken against the layer alone, as its own search arranged it, which needn't be the lowest way. What is added can squeeze the spectators into the rest of a small cell, which can cost more than on a wide face at this coverage. Only a metal atom that is added, bare or in a complex, may bond to spectators, and not if one of its ligands is their like. Any other bond to one counts as another species, and so as another step. Whether such a layer would form, or last at a process's temperature, isn't tested here.", "the_layer_alone_in_rev-vdW-DF2": {"copies_by_their_bonds": {"C to 1 Ru (×5); H to 1 Ru": 1}}, "known_errors": ["Against 9 binding energies of H, O and small molecules on Ru, Rh and Ir, derived from measurements, the mean absolute error was 0.33 eV (29% of the mean size) in rev-vdW-DF2, 0.49 (43%) in r²SCAN+rVV10, 0.33 (29%) in optB88-vdW and 0.29 (25%) in RPBE. In rev-vdW-DF2, all of them were too strong. RPBE's error is mostly that of NH₃ and two alkanes, which it binds too weakly or not at all. In rev-vdW-DF2, 7 differences between them of over 0.2 eV (0.61 on average) were 25% off, and 100% had the right sign. So rev-vdW-DF2 missed our pass mark (0.2 eV and 25%, with differences under 50% off and 85% right in sign). Trends between faces are barely tested. No measured case had a halogen, a precursor or a large ligand, or was on Mo or a compound.", "That check is of clean faces. Among spectators only two values were checked, water's binding among O on Ru and CO's barrier to burning among O on Rh (with 0.44 of a layer, against the measured 0.5), and the mean absolute error was 0.18 eV (20% of the mean size) in rev-vdW-DF2, 0.33 (37%) in r²SCAN+rVV10, 0.18 (21%) in optB88-vdW and 0.27 (30%) in RPBE. These are too few for a pass.", "A lower arrangement may exist. A fragment that is no step's reactant has seldom had such a start.", "Of 161 random states and tops on covered faces, a search twice as long from another seed found one lower by over 0.1 eV for 29 (18%), by 1.12 eV at most, and only a higher one for 25. It found one for 1 of the 2 that had none.", "In 14 random cases with no spin in the narrower cells, VASP's r²SCAN+rVV10 gave the saddles' heights over their two ends within 0.008 eV of this program's on average (1.0% of their mean size), and 0.04 eV at worst."], "search": "The learned potential PET-MAD relaxed 73 starts, and then 32 changes to the lowest. Another learned potential relaxed the lowest again. DFT relaxed 4 of the proposed structures.", "reaction": "(CH3)2NNH2(g) → (CH3)2NNH2*", "its_energy_eV": {"covered": {"rev-vdW-DF2": -1.53, "r²SCAN+rVV10": -1.75, "optB88-vdW": -1.56, "RPBE": -0.18, "range": "1.57 eV, 125% of their mean size (0.22 eV without RPBE)", "signs": "agree"}, "clean": {"rev-vdW-DF2": -1.81, "r²SCAN+rVV10": -2.06, "optB88-vdW": -1.81, "RPBE": -0.49}}, "rise_from_the_clean_face_eV": {"rev-vdW-DF2": 0.28, "r²SCAN+rVV10": 0.31, "optB88-vdW": 0.24, "RPBE": 0.31, "range": "0.07 eV, 25% of their mean size (0.07 eV without RPBE)", "signs": "agree"}, "in_rev-vdW-DF2": {"bonded": "N to 1 Ru (×2)", "bonded_on_the_clean_face": "N to 1 Ru (×2)", "bonds_to_the_slab_Å": {"N5–Ru(s)": [2.32], "N10–Ru(s)": [2.19]}, "own_bonds_Å": {"C1–N5": 1.48, "N5–C6": 1.48, "N5–N10": 1.48}, "bader_charge_e": 0.13, "bader_charges_e": {"C1": 0.28, "N5": -0.65, "C6": 0.27, "N10": -0.69}, "work_function_eV": {"the_layer_alone": 4.25, "with_it": 3.5}, "wavenumbers_cm-1": "75 104 107 193 209 280 292 355 403 429 506 529 749 907 980 1041 1070 1083 1156 1190 1282 1368 1387 1399 1408 1422 1435 1537 2852 2882 2913 2964 3022 3027 3232 3324", "to_the_nearest_spectators_Å": ["H3–H(l) 2.44"], "structure_Å": "C1 0.00 0.00 2.90; H2 -0.23 0.33 3.93; H3 0.43 0.83 2.31; H4 0.73 -0.82 2.91; N5 -1.23 -0.48 2.23; C6 -1.86 -1.52 3.07; H7 -2.80 -1.84 2.58; H8 -1.18 -2.38 3.10; H9 -2.05 -1.14 4.09; N10 -2.14 0.68 2.09; H11 -1.89 1.41 2.78; H12 -3.10 0.36 2.29; Ru(s) -0.92 -1.05 0.01; Ru(s) -2.25 1.28 -0.01; H(l) 1.18 3.14 2.55"}, "notes": ["Some of the clean face's values are from a cell of another width."], "run_times": ["a search for a fragment's layers with the learned potential PET-MAD (244 atoms): 3,726 s on 16 vCPUs (AMD EPYC).", "anneals by molecular dynamics, and relaxations with a learned potential, and not DFT (124 atoms): 136 s on one shared H100.", "relaxations with a learned potential, and not DFT, 2 runs (124 to 136 atoms): 2 to 4 s each on one shared H100.", "rev-vdW-DF2 relaxation of a slab in our DFT code, 9 runs (124 to 136 atoms): 252 to 946 s each on 16 vCPUs (AMD EPYC, Intel Xeon).", "a run of our DFT code that needed more memory (124 atoms): 637 s on 16 vCPUs (AMD EPYC).", "rev-vdW-DF2 single point on a slab in our DFT code, with a search for lower electronic states (124 atoms): 344 s on 32 vCPUs (AMD EPYC).", "a search for a fragment's poses with the learned potential PET-MAD (112 atoms): 613 s on 16 vCPUs (AMD EPYC).", "a search for a fragment's poses among spectators with the learned potential PET-MAD (136 atoms): 448 s on 16 vCPUs (AMD EPYC).", "r²SCAN+rVV10 single point on a slab in our DFT code, with a search for lower electronic states, 2 runs (124 to 136 atoms): 345 to 607 s each on 16 vCPUs (AMD EPYC, Intel Xeon).", "optB88-vdW single point on a slab in our DFT code, with a search for lower electronic states, 2 runs (124 to 136 atoms): 95 to 142 s each on 16 vCPUs (AMD EPYC).", "RPBE single point on a slab in our DFT code, with a search for lower electronic states, 2 runs (124 to 136 atoms): 77 to 129 s each on 16 vCPUs (AMD EPYC).", "rev-vdW-DF2 single point on a slab in our DFT code, with a search for lower electronic states, 2 runs (124 to 136 atoms): 85 to 932 s each on 16 vCPUs (AMD EPYC).", "rev-vdW-DF2 force constants of an adsorbate by finite differences in our DFT code, 2 runs (136 atoms): 1,240 to 1,502 s each on 16 vCPUs (AMD EPYC)."]}